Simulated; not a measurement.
{"formula": "CrTe2", "space_group": "P6_3/mmc", "property": "magnetocrystalline anisotropy and orbital moments", "method": {"name": "r²SCAN with spin–orbit coupling, in the projected form, by second variation, summed by tetrahedra", "program": "dft", "known_error": "On 20 ferromagnetic metals in our tests, given their measured structures and orders, it had the measured easy direction for 16 and the anisotropy constant within a factor of two for 10, but another order can reverse its sign. r²SCAN has no unique form for spins that can tilt. On 60 random magnets with small cells, in the DFT code but with smearing, older PAW data and coarser k-meshes, the spin–orbit part in its multicollinear form, which we trust less, differed from the projected form's by a median of 21%, and had the other sign for 6. In the projected form, second variation came within 10% of self-consistent runs for 56 of the 58 of those that had both."}, "notes": ["These values belong to the calculated collinear order, which may well not be the real one, and another order would have others.", "The anisotropy is for 0 K, and includes the dipolar energy. We haven't tested the orbital moments against measurements.", "The remaining notes are on the crystal's structure and ground state.", "A non-collinear magnetic order, of which none was calculated, may be lower.", "r²SCAN+rVV10 can give a metal moments that are too large, or that the real one lacks, and can choose the wrong order.", "r²SCAN's large moments on Cr made several metals' volumes over 5% too large in our tests."], "caution": "The crystal's structure or ground state is in some doubt; see the notes after the results.", "structure": {"cell": {"a": 3.654, "c": 13.373}, "sites": [["Cr", "2c", "1/3", "2/3", 0.25], ["Te", "4f", "1/3", "2/3", 0.6231]], "relaxed_in": "r²SCAN+rVV10", "starting_structure": "a guess, made by putting other elements into a known structure and scaling its cell"}, "values": {"anisotropy_constant_MJ_per_m3": 1.66, "anisotropy_energy_meV_per_magnetic_atom": 0.8, "easy_axis": "a", "hard_axis": "c", "direction_is_clear_of_the_k_point_error": true, "orbital_moments_μB": {"spins along a": {"Cr": 0.039, "Te": 0.013}, "spins along [120]": {"Cr": 0.032, "Te": 0.015}}}, "ground_state": {"method": "r²SCAN+rVV10", "program": "dft", "energy_above_hull_meV_per_atom": 170, "magnetic_order": "antiferromagnetic"}, "notes_on_the_results": {"notes": ["In the calculated order, spins are opposed in 2/3 of the Cr–Cr pairs at 3.65 Å. The real crystal's pattern can be another.", "Spin–orbit coupling is added to the collinear state by second variation. In r²SCAN the spin moments within atomic spheres are Cr ±2.79, Te ±0.09 μB.", "The easiest direction is a. Spins along [120] cost 0.80 meV per magnetic atom more, and along c, the hardest, 1.86. The barrier between the first two is K = 1.66 MJ/m³, to within about 0.13 from the k-points and how they are summed. The order has less symmetry than the crystal, and this is for the domain whose spins are reversed by the shortest step along [110] and kept by that along a.", "In meV per magnetic atom, the energy along [120] less that along a is made of +0.85 from spin–orbit coupling in second variation with smearing, −0.09 from removing the smearing and +0.04 from the dipolar fields between the atoms (without a sample's shape). Half the change in each element's spin–orbit energy is Cr −0.05, Te +0.66. That splits what two elements cause together equally between them, and would add up to the first part if second order were exact.", "Orbital moments are means over a site's atoms, projected on orthogonalised (Löwdin) atomic orbitals, in second variation, and positive where parallel to the atom's spin.", "The dipolar part is summed over the spin density of the run without spin–orbit coupling. It leaves out each atom's field on itself, taking an atom to be all the points that lie nearest to it.", "In its projected form, r²SCAN sees the spin density only along the direction that is being tested, so a tilt of the spins away from that direction has no exchange field.", "The finest k-mesh has 1,200 points. The directions' energies are summed on it by tetrahedra, which have no smearing but converge more slowly with the k-mesh. The density, the spin and orbital moments and the elements' shares have a Gaussian smearing of 0.1 eV. The PAW data and the cutoff, of 528 eV, are the defaults of the DFT code.", "The remaining notes are on the crystal's structure and ground state.", "Another structure of this formula, one from the Materials Project in space group P-3m1, lies 152 meV per atom below the crystal.", "In its magnetic order, a distortion strains the crystal by up to 0.8% and shifts atoms by up to 0.04 Å, which is averaged out in the structure that is given."]}, "run_times": {"this_property": ["r²SCAN single point (12 atoms, 150 k-points, spin-polarised): 14 s on 8 vCPUs (Intel Xeon).", "NumPy and SciPy, dipolar sum over the spin density: 4 s on 8 vCPUs (Intel Xeon).", "r²SCAN single point with force-theorem magnetic anisotropy, continued from the converged state (12 atoms, 150 k-points, 1,200-point k-mesh for the non-self-consistent bands, spin-polarised): 4.0 min on 8 vCPUs (Intel Xeon).", "Together these used 34 vCPU-minutes."]}}